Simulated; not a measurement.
{"formula": "Pr5Fe2O12", "space_group": "C2/m", "property": "relaxed structure and formation energy", "method": {"name": "r²SCAN+U (U = 2.5 eV on Fe)", "program": "our DFT code", "known_error": "On oxides and halides with a U in our tests, it missed measured formation enthalpies by 0.03 eV per atom and volumes by 1% on average. Its competing phases and elements may have used any of our builds. Put on one zero, their energies agreed within 0.13 meV per atom in nine of ten, but about one magnetic run in fifty ended in another state."}, "notes": ["A learned potential took the relaxation's first steps, and DFT finished it. No distortion of lower symmetry was looked for, except any that an order of spins or orbitals brings, so the crystal may be unstable against one.", "The hull is built from a list of measured and predicted phases of these elements, in the same method. Most of those were relaxed by a learned potential and then loosely by DFT, which in a few left the potential's cell as it was.", "The energies of the metals with a U, and of O₂, F₂ and Cl₂, each have a shift that is fitted to measured formation enthalpies.", "The states at the Fermi level are averaged over about 0.1 eV.", "A label such as Pr1 counts that element's sites, in the structure's order.", "The formation energy is relative to double hcp Pr, Fe's fitted energy and O₂'s fitted energy.", "Our list of phases has no other structure of this formula, so none was compared.", "Pr is calculated as trivalent, with its 4f electrons held in the core, so their moment and levels are left out. Its PAW file is pslibrary's, regenerated with an added f projector that was set by agreement with VASP.", "Holding 4f in the core leaves false steps in formation energy from one lanthanide to the next. In our tests against measurement, and relative to La₂O₃, the sesquioxides in plain r²SCAN are bound too weakly by 0.4 eV for each Pr, 0.25 for Nd and 0.1 for Sm, and too strongly by up to 0.1 for Tb to Er and 0.2 for Tm. Gd's and Lu's, with 4f in the valence, are 0.15 and 0.2 too weak on that scale. The steps are smaller in alloys. The energy above the hull mostly cancels these steps. A frozen 4f shell overstates the lanthanides' contraction.", "r²SCAN+U can choose the wrong magnetic order, or give one to a crystal that really has none."], "caution": "Some of these results are doubtful; see the notes after them.", "structure": {"cell": {"a": 12.655, "b": 5.995, "c": 7.611, "beta": 107.2}, "sites": [["Pr", "2a", 0, 0, 0], ["Pr", "4i", 0.3055, 0, 0.6631], ["Pr", "4i", 0.3095, 0, 0.1439], ["Fe", "4h", 0, 0.2413, 0.5], ["O", "4i", 0.0016, 0, 0.6712], ["O", "4i", 0.4988, 0, 0.6678], ["O", "8j", 0.1517, 0.2565, 0.5733], ["O", "8j", 0.1553, 0.2502, 0.0813]], "relaxed_in": "r²SCAN+U (U = 2.5 eV on Fe)", "before_relaxation": {"source": "a guess, made by putting other elements into another crystal's structure, and relaxing or resizing it with learned potentials", "space_group": "C2/m", "cell": {"a": 12.682, "b": 5.95, "c": 7.587, "beta": 107.4}, "sites": [["Pr", "2a", 0, 0, 0], ["Pr", "4i", 0.3057, 0, 0.6633], ["Pr", "4i", 0.3081, 0, 0.1437], ["Fe", "4h", 0, 0.2416, 0.5], ["O", "4i", 0.0009, 0, 0.672], ["O", "4i", 0.4992, 0, 0.6703], ["O", "8j", 0.1543, 0.259, 0.5754], ["O", "8j", 0.1547, 0.2501, 0.0796]]}}, "values": {"formation_energy_eV_per_atom": -2.868, "energy_above_hull_meV_per_atom": 77, "band_gap_eV": 0.0, "states_at_fermi_level_per_eV_per_atom": 0.13, "unenhanced_sommerfeld_coefficient_mJ_per_K2_per_mol_of_atoms": 0.29, "density_g_per_cm3": 6.07, "volume_Å3_per_atom": 14.51, "magnetic_order_without_4f_moments": "ferromagnetic", "kind_of_order_is_decided_in_this_method": false, "net_moment_without_4f_moments_μB_per_formula_unit": 7.0, "dimensions_of_bonding": 3, "is_polar": false, "nearest_neighbours_Å": {"Fe–O": 1.84, "Pr–O": 2.39}, "neighbours": {"Pr1": "6 O (4 at 2.40 and 2 at 2.51 Å) [PrO₆ octahedron, angles 77 to 103°]", "Pr2 and Pr3": "7 O at 2.39 to 2.53 Å", "Fe": "6 O (2 at 1.84, 2 at 1.94 and 2 at 2.01 Å) [FeO₆ octahedron, angles 79 to 99°]", "O1": "2 Fe at 1.94 Å (96° apart) and 1 Pr at 2.51 Å", "O2": "2 Fe at 2.01 Å (101° apart) and 2 Pr at 2.43 and 2.44 Å", "O3": "1 Fe at 1.84 Å and 3 Pr (1 at 2.41, 1 at 2.50 and 1 at 2.53 Å)", "O4": "4 Pr (2 at 2.39, 1 at 2.40 and 1 at 2.41 Å)"}, "shortest_distances_of_other_pairs_Å": {"Fe–Fe": 2.89, "Pr–Fe": 3.42, "Pr–Pr": 3.64}, "lowest_mixture_of_other_formulas": [{"formula": "PrFeO3", "space_group": "Pnma", "share_of_atoms": 0.526, "formation_energy_eV_per_atom": -2.783, "structure_is_from": "the Materials Project"}, {"formula": "Pr2O2(O2)", "space_group": "C2/m", "share_of_atoms": 0.474, "formation_energy_eV_per_atom": -3.126, "structure_is_by_analogy": true}], "energy_above_that_mixture_meV_per_atom": 77}, "notes_on_the_results": {"notes": ["Through its 6 O, Pr1 shares edges with 2 Pr, and corners with 8 Pr (Pr–O–Pr 121 to 124°) and 4 Fe. Through its 7 O, Pr2 shares edges with 6 Pr and 2 Fe, and corners with 3 Pr and 2 Fe. Through its 7 O, Pr3 shares edges with 7 Pr and 2 Fe, and corners with 3 Pr. Through its 6 O, Fe shares edges with 4 Pr and 2 Fe, and corners with 4 Pr.", "The relaxed crystal is itself among the listed phases, one built by analogy with a form of Pr₅Ru₂O₁₂.", "The magnetic order is undecided, since the lowest states are too close to rank with confidence.", "Occupations of the d shells' natural orbitals, out of 1 for each spin, with U = 2.5 eV on Fe: Fe, majority 1.00 × 2, 0.99, 0.89, 0.71 and minority 0.39, 0.35, 0.20, 0.19, 0.09.", "The electrons with a U may settle in several states, and this is the lowest that a search found in this cell.", "It has no gap, as the valence and conduction bands overlap, by at least 0.39 eV.", "The crystal comes out as a metal with its U, which suits insulators: a U favours moments, and an order of charges or orbitals that would open a gap can be missed."]}, "run_times": {"relaxation_and_ground_state": ["The learned potential PET-OMat, first guess at the structure, which DFT may not use (19 atoms): 16 s on 4 vCPUs (AMD EPYC).", "Our DFT code, r²SCAN+U single point, 14 runs (19 atoms): from 11 s (30 k-points, spin-polarised, light settings) to 41 s (36 k-points, spin-polarised) on 4 vCPUs (Intel Xeon), summing to 5.3 min.", "Our DFT code, r²SCAN+U single point, 18 runs (spin-polarised): from 6 s (19 atoms, 72 k-points, light settings) to 1.8 min (38 atoms, 180 k-points) on 16 vCPUs, summing to 11 min.", "Our DFT code, r²SCAN+U search for the lowest filling of the orbitals, 2 runs (19 atoms, 15 k-points, spin-polarised, light settings): 11 to 19 s each on 4 vCPUs (Intel Xeon).", "Our DFT code, r²SCAN+U relaxation, 2 runs (spin-polarised): 63 s (19 atoms, 162 k-points, 6 steps) and 95 s (38 atoms, 36 k-points, 4 steps) on 16 vCPUs (Intel Xeon).", "Our DFT code, r²SCAN+U single point with band energies, 3 runs (19 atoms, 360 k-points, spin-polarised): from 46 s (bands at 25 k-points) to 87 s (bands at 238 k-points) on 16 vCPUs (Intel Xeon), summing to 3.3 min.", "Together these used 4.9 vCPU-hours."]}}